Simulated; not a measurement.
{"fragment": "CH3NC", "formula": "C2H3N", "face": "RhAl(110)", "about": "Part of a network of reactions for the thermal atomic layer deposition of RhAl on itself. The slab was cut from the crystal at rev-vdW-DF2's lattice (a = 2.990 Å), and is 6.4 Å thick, with its lowest 50% of atoms held and Al and Rh outermost. In rev-vdW-DF2 it had the lowest surface energy of 8 endings of 5 low-index faces that aren't polar, each in its smallest cell, at chemical potentials midway between those of the film's equilibria with its two neighbouring solids. In rev-vdW-DF2's tests of this slab with Cl, CO and an adatom, a finer k-mesh than the energies' moved an energy of adsorption by up to 0.04 eV (2.3%), a wider cell (where the site was the same) by 0.009 eV (0.5%), and more held layers by 0.06 eV (3.7%), where the percentages are of those energies' mean size.", "method": "Plane-wave PAW DFT. rev-vdW-DF2 made the structures and vibrations, from starts that learned potentials proposed, and r²SCAN+rVV10, optB88-vdW and RPBE are single points on those structures. optB88-vdW is close kin to rev-vdW-DF2, so their agreement shows little, and RPBE has no dispersion, so it binds large fragments too weakly. A star marks what is adsorbed. Each fragment is alone in its cell on a clean face, where a film that grows is crowded and rough. Energies are electronic, with no zero-point energy unless they say so. The slab is Al32Rh32, with its lowest 32 atoms held, in a cell of 1.01 nm² by 25 Å, with a dipole correction. Its k-mesh is 2×2 shifted for structures and 3×3 for energies, which are extrapolated from a Gaussian smearing of 0.2 eV. Each energy had a search for lower electronic states. rev-vdW-DF2's also tested for a magnet, and the other methods have spin only where it found one. Free molecules and solids were relaxed in rev-vdW-DF2 too, in cells and meshes of their own, and each method has one cutoff for them and the slab. Atoms count as bonded within 1.22 times the sum of their covalent radii plus 0.1 Å, and hollows of different stacking aren't told apart. Wavenumbers are with the slab held still, so by the reduced mass the stretch of a bond to one of its atoms is too low, by up to about half where that atom is much the lighter.", "search": "The learned potential PET-MAD relaxed 112 starts, which were made by docking it at random sites. It then tried 64 changes to the lowest. Another learned potential relaxed 144 more starts. DFT relaxed 5 of the proposed structures.", "known_errors": ["Against 9 binding energies of H, O and small molecules on Ru, Rh and Ir, derived from measurements, the mean absolute error was 0.33 eV (29% of the mean size) in rev-vdW-DF2, 0.49 (43%) in r²SCAN+rVV10, 0.33 (29%) in optB88-vdW and 0.29 (25%) in RPBE. In rev-vdW-DF2, all of them were too strong. RPBE's error is mostly that of NH₃ and two alkanes, which it binds too weakly or not at all. In rev-vdW-DF2, 7 differences between them of over 0.2 eV (0.61 on average) were 25% off, and 100% had the right sign. So rev-vdW-DF2 missed our pass mark (0.2 eV and 25%, with differences under 50% off and 85% right in sign). Trends between faces are barely tested. No measured case had a halogen, a precursor or a large ligand, or was on Mo or a compound.", "A random 75 early fragments were searched again, about three times as hard and from another seed. In rev-vdW-DF2 that found a state over 0.1 eV lower (3% of a mean formation energy) in 6 of them, by at most 0.8 eV. The larger ones among them had had about 50 to 65 starts on PET-MAD, where later ones have 112."], "formation_energy_eV": {"reaction": "2 CH4(g) + NH3(g) → CH3NC* + 4 H2(g)", "rev-vdW-DF2": 2.45, "r²SCAN+rVV10": 2.75, "optB88-vdW": 2.4, "RPBE": 3.05, "range": "0.65 eV, 24% of their mean size (0.35 eV without RPBE)", "signs": "agree"}, "in_rev-vdW-DF2": {"bonded": "C to 1 Rh", "bonds_to_the_slab_Å": {"C1–Rh(s)": [1.92]}, "own_bonds_Å": {"C1–N2": 1.18, "N2–C3": 1.41, "C3–H4": 1.1, "C3–H5": 1.1, "C3–H6": 1.1}, "bader_charge_e": -0.03, "bader_charges_e": {"C1": 0.78, "N2": -1.43, "C3": 0.46, "H4": 0.05, "H5": 0.05, "H6": 0.05}, "work_function_eV": {"clean": 5.05, "with_it": 3.77}, "d_band_centre_of_the_bonded_atoms_when_clean_eV": -1.61, "largest_move_of_a_slab_atom_Å": 0.17, "wavenumbers_cm-1": "9i 34 49 97 98 314 350 352 1005 1104 1105 1404 1435 1436 2158 2944 3010 3011", "poses_and_their_eV_above_it_on_the_structures_mesh": [["C to 1 Rh", 0.0], ["C to 2 Rh", 0.19]], "structure_Å": "C1 0.00 0.00 1.90; N2 0.00 0.00 3.08; C3 -0.01 -0.01 4.49; H4 -0.66 0.79 4.87; H5 -0.38 -0.98 4.86; H6 1.01 0.15 4.87; Rh(s) 0.00 0.00 -0.02"}, "run_times": ["a search for a fragment's poses with the learned potential PET-MAD (70 atoms): 811 s on 16 vCPUs (Intel Xeon).", "relaxations with a learned potential, and not DFT (70 atoms): 28 s on one shared H100.", "rev-vdW-DF2 relaxation of a slab, 6 runs (64 to 70 atoms): 21 to 172 s each on 16 vCPUs (AMD EPYC, Intel Xeon).", "rev-vdW-DF2 single point on a slab, with a search for lower electronic states, 3 runs (64 to 70 atoms): 12 to 170 s each on 16 vCPUs (AMD EPYC).", "r²SCAN+rVV10 single point on a slab, with a search for lower electronic states, 2 runs (64 to 70 atoms): 72 to 73 s each on 16 vCPUs (AMD EPYC).", "optB88-vdW single point on a slab, with a search for lower electronic states, 2 runs (64 to 70 atoms): 21 to 42 s each on 16 vCPUs (AMD EPYC, Intel Xeon).", "RPBE single point on a slab, with a search for lower electronic states, 2 runs (64 to 70 atoms): 18 to 24 s each on 16 vCPUs (AMD EPYC).", "rev-vdW-DF2 force constants of an adsorbate by finite differences in the DFT code (70 atoms): 435 s on 16 vCPUs (AMD EPYC)."]}